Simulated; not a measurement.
{"title": "Selective deposition: the packing of a layer of nPrCOOH [butanoic acid] on methylated amorphous SiO₂ (a model of SiOCH), with 2.8 Si–CH₃ and 1.4 OH per nm²", "series": [{"series": "Selective deposition: a layer of nPrCOOH [butanoic acid] on each surface", "what_changes": "the surface"}, {"series": "Selective deposition: a layer of each inhibitor on methylated amorphous SiO₂ (a model of SiOCH), with 2.8 Si–CH₃ and 1.4 OH per nm²", "what_changes": "the inhibitor"}], "layer": "a layer of C₄H₇O₂ from nPrCOOH, held by O–Si bonds, in place of some of the face's OH", "equation": "nPrCOOH + OH* → C₄H₇O₂* + H₂O", "notation": "A star marks what is bound to the surface.", "method": {"slab": "The slab was cut from a glass that the learned potential PET-MAD-S 1.6 quenched from the melt, and that r²SCAN+rVV10 relaxed to zero stress. Its lower part is held, and the cut bonds there are capped with H or OH. That potential chose which silanols to condense, and CH₃ then took the place of four of the six OH that were left. One OH lies in the open, and the other is sheltered, on a Si that also bears a CH₃. r²SCAN+rVV10 relaxed that, and found none of a learned potential's annealed forms lower. For this record DFT relaxed all but the 34 held atoms of the slab's 109 (Si₂₉C₄H₂₀O₅₆), in a periodic cell of 12.05 by 12.04 Å at 91° (1.45 nm²) that is 30 Å high.", "dft": "Plane-wave PAW DFT, with a cutoff of 540 eV (around which the plane waves fade out), the Γ point alone, Gaussian smearing of 0.01 eV and a dipole correction. Each gas is one molecule in a box, at the same cutoff. Structures were converged on r²SCAN+rVV10's own forces, nearly always to 0.04 eV/Å, and to 0.1 unless a doubt says otherwise, by our optimiser, in which a learned potential only chooses the next point. Each energy is then a single point with a search for lower electronic states, magnetic ones included. The values in HSE06-D3(BJ), optB88-vdW, rev-vdW-DF2 and ωB97M-V are such single points on r²SCAN+rVV10's structures, and not those methods' own minima or saddles.", "form": "Its form is the product of a first reaction on the clean face: condensation of its O–H with the face's O–H group.", "search": "Molecules were added one at a time, from 189 starts in all, which the potential PET-MAD (PET-MAD-S 1.6, learned from r²SCAN without spin), with D3(BJ) added, relaxed and ranked. In that search each took the lowest site that was left, and the earlier ones kept theirs, though DFT may have preferred other sites at each coverage. The best were also annealed from 450 K with a second learned potential. At each listed coverage DFT took a few steps from the best few of each search, and relaxed the lowest. A lower packing may exist.", "lower_forms": "In r²SCAN+rVV10, a start from the face's shape under a tert-butyl inhibitor found the cell with 2 molecules 0.14 eV lower. DFT relaxed each such form, in which molecules or protons have moved, and perhaps some of the face's own atoms and bonds. The energies below are the lowest forms', but the structures, their other properties and the run times are the first search's."}, "known_errors": ["This method's transition states missed our check against measurements: r²SCAN+rVV10 put 18 of 19, mostly of small molecules on silicon and metals, lower against the gas than experiments do, and was off by 0.38 eV on average (76% of their mean size, or 3.7 decades in a rate at 250 °C), and rev-vdW-DF2 by 0.30 eV (59%). A second check judged r²SCAN+rVV10's mean errors by pass marks that we fixed beforehand. Its measurements are mostly of small molecules, and its desorptions mostly of weakly bound ones, near 200 K. The 55 free-energy barriers to desorption from metals were 22% off, mostly too high, which passes, but is no better than guessing one value for all (rev-vdW-DF2 was 30% off, mostly too low, and misses). Without Au and Ag r²SCAN+rVV10's error is 32%, which would miss. The 31 on bare oxides and graphite were 18% off, which passes (rev-vdW-DF2 was 29% off, and misses). The 20 prefactors of desorption were 1.5 decades off, mostly too high, which only just passes, but is no better than guessing one value for all. The 16 free-energy barriers to a first reaction on metals were 26% off, mostly too low, which misses (rev-vdW-DF2 was 26% off, mostly too low, and misses). The 14 free-energy barriers to a layer's decomposition on metals were 51% off, mostly too high, which misses, and is no better than guessing one value for all (rev-vdW-DF2 was 50% off, and misses). The worst was four times too high, in a perfect layer that left its fragments no free site, and 3 more layers gave no value. The 10 chances that a precursor reacts at a collision were 4.2 decades off, too high in 8, which misses, and is no better than guessing one value for all (rev-vdW-DF2 was 4.0 decades off, too high in 8, and misses). About half of those references are our estimates from the dose that saturates a face, whereas the calculation is for its best site. The 12 chances that H₂ or CH₄ reacts at a collision with a metal were 1.6 decades off, too high in 12, which passes (rev-vdW-DF2 was 1.0 decades off, too high in 10, and passes). The 43 full layers' densities were 27% off, which misses. On metals the outcome was right for 42 of 43 molecules that react on heating, and 18 of 27 that leave whole, which misses. Another 5 of its slowest cases hadn't ended. No rate was checked for a precursor of Mo, Ru or Hf, on a native oxide, or for any precursor on a layer.", "Of 30 random early layers that were searched again, twice as hard and from another seed, 28 (nine on conductors) were compared in r²SCAN+rVV10, as the other two had since been given another form. The full layer's count changed in 10 (36%), by one molecule in seven and by two in three, so its density is rough. At the same coverage the mean energy of adding moved by 0.05 eV on average (4% of its mean size), either way. The first molecule's moved by over 0.1 eV in five, and by 0.69 eV (32%) at most.", "This is one patch of 1.5 nm² of one glass, whose sites differ from each other and from other patches'. It has strained small rings, and hollows about 5 Å deep. Its methyls are all on top, where a real low-k film also has them inside, and often pores.", "Every molecule takes one form, that of the first on the clean face, and counts only if it lies about as close to the face as that. Later reactions, such as further bonds to the face or cross-links, are left out, as are the barriers to adding each molecule. The cell holds a whole number of molecules, so the density comes in steps of 0.69 per nm². A real layer has disorder and gaps that so small a cell can't show.", "Energies are electronic ones, extrapolated to no smearing, with no zero-point, thermal or entropy terms and no spin–orbit coupling. They hold for this slab and coverage, and the slab's size wasn't varied for this case.", "These are calculated steps on ideal slabs, and no forecast of whether or where a film grows, even where the methods agree. A rule that we built on such steps called 22 of 50 published cases of selective deposition rightly (44%), where always saying “no selectivity” gets 25.", "The SiOCH slab may not be in its lowest form. "], "doubts": ["Some of these results are doubtful; see the notes after them."], "coverages": {"about": "An energy of adding is the equation's, for each molecule that was added since the row before, and is negative where that is favourable. Heights are those of each molecule's top atom above the clean face's four highest heavy atoms. The hidden share and the widest opening (a circle's diameter) are of the molecules' van der Waals spheres, seen from straight above. The spacing is the mean distance to the nearest molecule's foot. Charges are Bader's, for each molecule's largest fragment. All but the energies are r²SCAN+rVV10's.", "in_order": [{"molecules": 0, "per_nm2": 0.0, "protons_on_the_face": {"O–H": 2}, "dipole_e_Å": -0.13, "levels_from_the_vacuum_eV": {"highest_filled": -7.73, "lowest_empty": -1.43}}, {"molecules": 1, "per_nm2": 0.7, "is": "the full layer", "energy_of_adding_eV": {"r²SCAN+rVV10": -0.14, "rev-vdW-DF2": -0.1, "optB88-vdW": -0.27, "HSE06-D3(BJ)": -0.17, "ωB97M-V": -0.21}, "bonds_to_the_face": {"O–Si": {"for_each_molecule": 1.0, "mean_Å": 1.66}}, "heights_Å": [2.2], "spacing_Å": 12.0, "hidden_share": 0.2, "widest_opening_Å": 10.1, "charge_e": -0.84, "protons_on_the_face": {"O–H": 1}, "dipole_e_Å": 0.14, "levels_from_the_vacuum_eV": {"highest_filled": -6.84, "lowest_empty": -1.07}}, {"molecules": 2, "per_nm2": 1.4, "is": "one more than the full layer", "bonds_to_the_face": {"O–Si": {"for_each_molecule": 1.0, "mean_Å": 1.68}}, "heights_Å": [2.7, 4.5], "spacing_Å": 4.2, "hidden_share": 0.35, "widest_opening_Å": 7.0, "charge_e": -0.85, "dipole_e_Å": 0.15, "levels_from_the_vacuum_eV": {"highest_filled": -6.85, "lowest_empty": -1.23}}]}, "full_layer": {"criterion": "By our own criterion the layer is full once further molecules would each gain over 0.6 eV less than the first, on average. That includes 0.1 eV, as its first molecule lies deeper than in the separate calculation on the clean face. The rest is the least limit that we use.", "molecules": 1, "per_nm2": 0.7, "count_by_each_method_among_the_listed_coverages": {"r²SCAN+rVV10": 1, "rev-vdW-DF2": 1, "optB88-vdW": 1, "HSE06-D3(BJ)": 1, "ωB97M-V": 1}}, "values": [{"quantity": "the energy of adding the first molecule", "eV": {"r²SCAN+rVV10": -0.14, "rev-vdW-DF2": -0.1, "optB88-vdW": -0.27, "HSE06-D3(BJ)": -0.17, "ωB97M-V": -0.21}, "agreement": "The slab's 5 methods with dispersion agree on the sign, and span 0.17 eV, or 121% of r²SCAN+rVV10's value."}], "structure": {"about": "The full layer as r²SCAN+rVV10 relaxed it, in Å, without the hydrogens on carbon. The vacuum lies along +z.", "cell_in_the_plane": [[12.05, 0.0], [-0.18, 12.04]], "molecules": ["C 15.14 2.22 16.22; C 14.55 1.25 17.24; C 13.02 1.28 17.25; C 12.43 0.70 16.01; O 11.10 0.95 15.89; O 13.03 0.06 15.18"], "atoms_of_the_face_that_they_are_bonded_to": "Si 10.28 0.69 14.47"}, "notes_on_the_results": {"doubts": ["The layer that we call full hides 20% of the face, not counting the face's own groups, and has an opening 10.1 Å wide. Molecules in another form might fill that."]}, "run_times": ["search for a layer's packing with the learned potential PET-MAD and D3(BJ), 3 runs (122 to 148 atoms): 2 to 505 s each on 32 vCPUs (AMD EPYC, Intel Xeon).", "r²SCAN+rVV10 relaxation, with the learned potential PET-MAD choosing the steps, 2 runs (109 atoms): 17 to 40 s each on 16 vCPUs (AMD EPYC).", "r²SCAN+rVV10 single point, with a search for lower electronic states, 4 runs (109 to 131 atoms): 54 to 58 s each on 16 vCPUs (AMD EPYC).", "anneals by molecular dynamics, and relaxations with a learned potential, and not DFT, 2 runs (120 to 131 atoms): 48 to 50 s each on one shared H100.", "r²SCAN+rVV10 start of a relaxation, with the learned potential PET-MAD choosing the steps, 10 runs (120 to 131 atoms): 28 to 139 s each on 16 vCPUs (AMD EPYC, Intel Xeon).", "r²SCAN+rVV10 relaxation of a molecule in the DFT code, with the learned potential PET-MAD choosing the steps, 2 runs (3 to 14 atoms): 20 to 38 s each on 8 vCPUs (Intel Xeon).", "r²SCAN+rVV10 single point of a molecule in the DFT code, with a search for lower electronic states, 2 runs (3 to 14 atoms): 21 to 39 s each on 8 vCPUs (Intel Xeon).", "rev-vdW-DF2 single point, with a search for lower electronic states, 4 runs (109 to 131 atoms): 33 to 115 s each on 16 vCPUs (AMD EPYC, Intel Xeon).", "optB88-vdW single point, with a search for lower electronic states, 4 runs (109 to 131 atoms): 44 to 58 s each on 16 vCPUs (AMD EPYC, Intel Xeon).", "HSE06-D3(BJ) single point, with a search for lower electronic states (109 atoms): 12 s on one H200.", "ωB97M-V single point, with a search for lower electronic states (109 atoms): 24 s on one H200.", "HSE06-D3(BJ) single point, with a search for lower electronic states, 3 runs (109 to 131 atoms): 152 to 501 s each on 16 vCPUs (AMD EPYC, Intel Xeon).", "ωB97M-V single point, with a search for lower electronic states, 3 runs (109 to 131 atoms): 400 to 534 s each on 16 vCPUs (AMD EPYC).", "rev-vdW-DF2 single point of a molecule in the DFT code, with a search for lower electronic states, 2 runs (3 to 14 atoms): 17 to 67 s each on 8 vCPUs (Intel Xeon).", "optB88-vdW single point of a molecule in the DFT code, with a search for lower electronic states, 2 runs (3 to 14 atoms): 33 to 69 s each on 8 vCPUs (Intel Xeon).", "HSE06-D3(BJ) single point of a molecule in the DFT code, with a search for lower electronic states, 2 runs (3 to 14 atoms): 38 to 43 s each on 8 vCPUs (Intel Xeon).", "ωB97M-V single point of a molecule in the DFT code, with a search for lower electronic states, 2 runs (3 to 14 atoms): 91 to 146 s each on 8 vCPUs (Intel Xeon)."]}